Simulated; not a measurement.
{"formula": "HfPt6Sb", "space_group": "P4/mmm", "property": "electric field gradients and quadrupole couplings", "method": {"name": "r²SCAN", "program": "dft", "known_error": "These runs use's own PAW data, which differ from the ground state's."}, "notes": ["The gradients are for atoms at rest. Vzz is the tensor's principal value of largest size. A coupling is the size of eQVzz/h, for the isotope's tabulated quadrupole moment Q (Stone, IAEA, INDC(NDS)-0833, 2021). A site's number counts its element's sites in the structure's order.", "Spin–orbit coupling is left out, which can move the gradients at and beside Hf, Pt and Sb. In our tests it moved some heavy elements' by next to nothing, and Bi's in Bi₂Se₃ by over half."], "caution": "Some of these results are doubtful; see the notes after them.", "values": {"sites": {"Hf": {"Vzz_1e21_V_per_m2": -1.35, "asymmetry": 0.0, "isotope": "177Hf", "quadrupole_coupling_size_MHz": 110, "highest_NQR_line_MHz": 23.5}, "Pt1": {"Vzz_1e21_V_per_m2": -9.69, "asymmetry": 0.0, "Vzz_axis": "along c"}, "Pt2": {"Vzz_1e21_V_per_m2": -17.9, "asymmetry": 0.0, "Vzz_axis": "along c"}, "Pt3": {"Vzz_1e21_V_per_m2": -14.3, "asymmetry": 0.07, "Vzz_axis": "at right angles to c"}, "Sb": {"Vzz_1e21_V_per_m2": 5.15, "asymmetry": 0.0, "isotope": "121Sb", "quadrupole_coupling_size_MHz": 67.6, "highest_NQR_line_MHz": 20.3}}}, "structure": {"cell": {"a": 4.02, "c": 8.117}, "sites": [["Hf", "1a", 0, 0, 0], ["Pt", "1c", 0.5, 0.5, 0], ["Pt", "1d", 0.5, 0.5, 0.5], ["Pt", "4i", 0, 0.5, 0.2421], ["Sb", "1b", 0, 0, 0.5]], "relaxed_in": "r²SCAN", "starting_structure": "a calculated one from the Alexandria database"}, "ground_state": {"method": "r²SCAN", "program": "dft", "energy_above_hull_meV_per_atom": 74, "magnetic_order": "none"}, "notes_on_the_results": {"notes": ["By Löwdin's projections in the DFT code, Pt1's d orbitals hold 8.98 electrons, and dxy + dx²−y² − (dxz + dyz)/2 − dz² is −0.03, with z along the axis of Vzz; Pt2's d orbitals hold 9.10 electrons, and dxy + dx²−y² − (dxz + dyz)/2 − dz² is −0.02, with z along the axis of Vzz; Pt3's d orbitals hold 9.05 electrons, and dxy + dx²−y² − (dxz + dyz)/2 − dz² is −0.02, with z along the axis of Vzz. These counts move charge from anions to cations, so they compare only between sites with like neighbours, and to about 0.03 electron. A positive imbalance makes Vzz more positive, but uneven p orbitals, which aren't counted, often outweigh it.", "The gradient at Pt1, Pt2 and Pt3 is what is left of large parts that cancel.", "At Hf and Sb, a coarser mesh of k-points may change the gradient by up to a quarter, or by 0.04 × 10²¹ V/m² where it is small.", "We haven't compared a gradient at Pt1, Pt2 and Pt3 with measurement, so the known error doesn't cover it."]}, "run_times": {"this_property": ["r²SCAN single point with electric field gradients (8 atoms, 2,800 k-points): 56 s on 4 vCPUs (Intel Xeon).", "r²SCAN single point with electric field gradients on a coarser k-mesh as a check (8 atoms, 1,440 k-points): 65 s on 4 vCPUs (Intel Xeon).", "r²SCAN single point (8 atoms, 648 k-points): 21 s on 4 vCPUs (AMD EPYC).", "Together these used 9.5 vCPU-minutes."]}}